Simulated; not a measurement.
{"formula": "Co4As3P", "space_group": "Pm", "property": "magnetocrystalline anisotropy and orbital moments", "method": {"name": "r²SCAN with spin–orbit coupling, in the projected form, by second variation, summed by tetrahedra, without the spins' canting", "program": "dft", "known_error": "On 20 ferromagnetic metals in our tests, given their measured structures and orders, it had the measured easy direction for 16 and the anisotropy constant within a factor of two for 10, but another order can reverse its sign. r²SCAN has no unique form for spins that can tilt. On 60 random magnets with small cells, in the DFT code but with smearing, older PAW data and coarser k-meshes, the spin–orbit part in its multicollinear form, which we trust less, differed from the projected form's by a median of 21%, and had the other sign for 6."}, "notes": ["The anisotropy is for 0 K, and includes the dipolar energy. We haven't tested the orbital moments against measurements.", "An element's sites are numbered as they come in the structure.", "The remaining notes are on the crystal's structure and ground state.", "r²SCAN puts the magnetic metals Cr, Fe and Co too low in energy beside many of their compounds, so one that has been made can seem unstable, most of all where that element is among its competing phases.", "r²SCAN can give a metal moments that are too large, or that the real one lacks, and can choose the wrong order."], "caution": "Some of these results are doubtful; see the notes after them.", "values": {"anisotropy_constant_MJ_per_m3": 0.043, "anisotropy_energy_meV_per_magnetic_atom": 0.0068, "easy_axis": "b", "hard_axis": "[1 0 −0.57]", "direction_is_clear_of_the_k_point_error": false, "spin_magnetisation_T": 0.15, "orbital_moments_μB": {"spins along b": {"Co1": 0.011, "Co2": 0.006, "Co3": 0.007, "Co4": 0.005}, "spins along [0.71 0 1]": {"Co1": 0.006, "Co2": 0.009, "Co3": 0.013, "Co4": 0.004}}}, "structure": {"cell": {"a": 5.175, "b": 3.402, "c": 5.79, "beta": 90.08}, "sites": [["Co", "1a", 0, 0, 0], ["Co", "1a", 0.483, 0, 0.9156], ["Co", "1b", 0.4911, 0.5, 0.4884], ["Co", "1b", 1.0008, 0.5, 0.3891], ["As", "1a", 0.1919, 0, 0.6125], ["As", "1a", 0.6914, 0, 0.2817], ["As", "1b", 0.7871, 0.5, 0.7859], ["P", "1b", 0.2888, 0.5, 0.1144]], "relaxed_in": "r²SCAN", "starting_structure": "a calculated one from the Open Quantum Materials Database"}, "ground_state": {"method": "r²SCAN", "program": "dft", "energy_above_hull_meV_per_atom": 69, "magnetic_order": "ferromagnetic"}, "notes_on_the_results": {"notes": ["Spin–orbit coupling is added to the collinear state by second variation. In r²SCAN the spin moments within atomic spheres are Co1 0.42, Co2 0.34, Co3 0.36, Co4 0.33 μB.", "The easiest direction comes out as b. Spins along [0.71 0 1] cost 0.0068 meV per magnetic atom more, and along [1 0 −0.57], the hardest, 0.0095. The barrier between the first two is K = 0.043 MJ/m³, to within about 0.039 from the k-points and how they are summed. K is too near its error, so which direction is easier isn't settled.", "In meV per magnetic atom, the energy along [0.71 0 1] less that along b is made of +0.0070 from spin–orbit coupling in second variation with smearing, −0.0002 from removing the smearing and −0.0001 from the dipolar fields between the atoms (without a sample's shape). Half the change in each element's spin–orbit energy is Co +0.0025, As +0.0049, P −0.0005. That splits what two elements cause together equally between them, and would add up to the first part if second order were exact.", "Orbital moments are means over a site's atoms, projected on orthogonalised (Löwdin) atomic orbitals, in second variation, and positive where parallel to the atom's spin.", "The anisotropy field 2|K|/M would be 0.70 T and the hardness 1.52, but no field, magnetic hardness or energy product is given as a value, since K's sign isn't settled.", "The dipolar part is summed over the spin density of the run without spin–orbit coupling. It leaves out each atom's field on itself, taking an atom to be all the points that lie nearest to it.", "In its projected form, r²SCAN sees the spin density only along the direction that is being tested, so a tilt of the spins away from that direction has no exchange field. Symmetry lets the spins cant when they lie along some of these directions. The projected form leaves out the energy of that canting, which can exceed the whole anisotropy, and reverse its sign.", "The finest k-mesh has 3,456 points. The directions' energies are summed on it by tetrahedra, which have no smearing but converge more slowly with the k-mesh. The density, the spin and orbital moments and the elements' shares have a Gaussian smearing of 0.1 eV. The PAW data and the cutoff, of 561 eV, are the defaults of the DFT code."]}, "run_times": {"this_property": ["r²SCAN single point (8 atoms, 432 k-points, spin-polarised): 39 s on 8 vCPUs (Intel Xeon).", "NumPy and SciPy, dipolar sum over the spin density: 2 s on 8 vCPUs (Intel Xeon).", "r²SCAN single point with force-theorem magnetic anisotropy, continued from the converged state (8 atoms, 432 k-points, 3,456-point k-mesh for the non-self-consistent bands, spin-polarised): 4.9 min on 8 vCPUs (Intel Xeon).", "Together these used 45 vCPU-minutes."]}}